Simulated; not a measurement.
{"formula": "SrCuSb", "space_group": "P6_3/mmc", "property": "point defect", "of": {"defect": "Cu vacancy"}, "method": {"name": "HSE06 supercell at one k-point, with the atoms held where r²SCAN+rVV10 left them after a search in PBEsol, and corrected for its size", "program": "VASP 6.6.1, with our DFT code for the band gap and the permittivities, and pydefect 0.10.1 for the correction", "known_error": "This sort of defect wasn't checked systematically, but donors' levels deeper than 0.1 eV were 0.3 eV from measured ones on average, and anion vacancies' 0.5 eV; those tests had no host whose gap r²SCAN closes."}, "notes": ["A shallow level's depth isn't the hybrid's own, since the model takes its mass and permittivity from the study in r²SCAN."], "caution": "Some of these results are doubtful; see the notes after them.", "values": {"host_band_gap_eV": 0.4, "stable_charges": [0, -1], "transition_levels": [{"charges": "0/-1", "above_valence_band_eV": 0.0, "below_conduction_band_eV": 0.4, "kind": "shallow acceptor"}]}, "structure": {"cell": {"a": 4.494, "c": 8.806}, "sites": [["Sr", "2a", 0, 0, 0], ["Cu", "2c", "1/3", "2/3", 0.25], ["Sb", "2d", "1/3", "2/3", 0.75]], "relaxed_in": "r²SCAN+rVV10", "starting_structure": "a calculated one from the Materials Project"}, "ground_state": {"method": "r²SCAN+rVV10", "program": "our DFT code", "energy_above_hull_meV_per_atom": 0, "magnetic_order": "none"}, "notes_on_the_results": {"notes": ["Charges from +1 to −1 were calculated, in a supercell of 48 atoms whose images lie 11.8 Å apart. There, at one mean-value k-point, away from Γ, VASP relaxed six defect structures with PBEsol, and then, with r²SCAN+rVV10, the best at each charge that the defect held. A relaxation stops, often at its first step in the second functional, once it is predicted to gain under 4 meV more in the first or 8 meV in the second, and that gain is counted. One that runs out of steps may have up to 50 meV left. The size correction (after Kumagai and Oba) uses a static permittivity of 16.2 to 18.4 by axis. That permittivity may not be converged.", "VASP then ran HSE06 on two of the defect's structures and on the perfect cell, with the atoms held. Those are the states that were stable in r²SCAN or might become so, and the hybrid hasn't tested any other charge. The valence-band top is the perfect cell's highest level, moved by r²SCAN's step from its k-point to the true top, and the gap of 0.4 eV is HSE06's by our DFT code. Spin–orbit coupling is left out, and may narrow that gap by up to a few tenths of an eV.", "As the Fermi level rises through the gap, the defect's charge goes from 0 to −1. (0/−1) is shallow: no deeper state of its hole was found, and a hydrogen-like model with a calculated band mass of 0.18 free-electron masses binds it by under 0.01 eV. No positive state was found to be stable in the gap.", "Counting from the valence-band top, the study from r²SCAN+rVV10's energies, in the same gap, has (0/−1) shallow, under 0.01 eV from the valence-band top by a hydrogen-like model.", "At a charge of −1, its 3 nearest Sb (at first 2.59 Å away) move by under 0.05 Å on average.", "In HSE06 some of the charge is in a band at a charge of 0, so that state is left out.", "These further numbers aren't settled. A state at a charge of 0 isn't counted, since some of the charge is in a band. If it is counted, then by HSE06's own states, at 0 and −1, (0/−1) lies 0.30 eV inside the valence band. The energy of so spread a hole depends on the cell. At its one k-point, the perfect crystal's highest filled level lies 0.59 eV below the valence-band top, and the hole gains up to 0.11 eV by exchange with itself.", "With so narrow a gap in r²SCAN the bands are far from parabolic, so the band mass is rough, and so is a shallow level's depth.", "In r²SCAN+rVV10 the crystal's bands meet or nearly do, so its step to the valence-band top is rough.", "The remaining notes are on the crystal's structure and ground state.", "In r²SCAN+rVV10, a gap as narrow as this crystal's is often half the real one, or less.", "Spin–orbit coupling takes the ground state's density of states at the Fermi level from 0.00 to 0.09 per eV per atom."]}, "run_times": {"this_property": ["Our DFT code, r²SCAN single point, 2 runs (6 atoms): 6 s (75 k-points) and 8 s (405 k-points) on 4 vCPUs (AMD EPYC).", "Our DFT code, r²SCAN single point with band energies, 4 runs (6 atoms, 196 k-points): from 8 s (bands at 12 k-points) to 12 s (bands at 77 k-points) on 4 vCPUs (AMD EPYC), summing to 36 s.", "Our DFT code, HSE06 single point with band energies, 2 runs (6 atoms, 108 k-points): 23 s (bands at 1 k-point) and 45 s (bands at 3 k-points) on 16 vCPUs (AMD EPYC).", "Our DFT code, r²SCAN DFPT Γ-point phonons, permittivity and Born charges with their ground state (6 atoms, 405 k-points, 1,372-point k-mesh for the density and further k-points of its own for the field's response): 2.2 min on 16 vCPUs (AMD EPYC).", "pydefect, finite-size charge corrections, 6 runs: 2 s each on 4 vCPUs (AMD EPYC), summing to 12 s.", "Its runs, timed or not, include those on the perfect crystal, and the semilocal search for the defect's structures."]}}